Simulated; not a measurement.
{"formula": "GaCrAsO6", "space_group": "P4_2nm", "property": "spontaneous polarisation and its reversal", "method": {"name": "r²SCAN+U (U = 1 eV on Cr), with a search for a non-polar structure from which the Berry phase could be followed, at 0 K", "program": "The DFT code, with our own scripts for that search", "known_error": "The search can miss a real ferroelectric, as in our tests it did NaNO₂, which reverses by turning its groups."}, "notes": ["The remaining notes are on the crystal's structure and ground state.", "r²SCAN+U can choose the wrong magnetic order, or give one to a crystal that really has none."], "values": {"spontaneous_polarisation_μC_per_cm2": null, "switching_barrier_upper_bound_meV_per_atom": null, "polar_well_depth_upper_bound_meV_per_atom": null, "ideal_switching_field_upper_bound_MV_per_cm": null}, "structure": {"cell": {"a": 4.417, "c": 8.721}, "sites": [["Ga", "2a", 0, 0, 0], ["Cr", "2a", 0, 0, 0.3307], ["As", "2a", 0, 0, 0.6647], ["O", "4c", 0.1882, 0.1882, 0.5043], ["O", "4c", 0.1957, 0.1957, 0.8239], ["O", "4c", 0.206, 0.206, 0.1684]], "relaxed_in": "r²SCAN+U (U = 1 eV on Cr)", "starting_structure": "a calculated one from the Alexandria database"}, "ground_state": {"method": "r²SCAN+U", "program": "dft", "energy_above_hull_meV_per_atom": 36, "magnetic_order": "ferromagnetic"}, "notes_on_the_results": {"notes": ["No polarisation is given. It would be the change from a non-polar structure that lies halfway between the crystal and a copy with its whole polarisation reversed. No such structure was found in the crystal's own cell that the atoms could reach by moving directly, without colliding. A non-polar structure that leads to no such copy may still lie nearby. Each atom is taken straight to a nearby place of its kind in the reversed copy, so routes on which a group turns far, and most on which layers slide, aren't tried. Nor are those in which spins turn over, or electrons hop between atoms.", "The remaining notes are on the crystal's structure and ground state.", "In our tests on oxides of tetravalent or pentavalent Cr, so narrow a gap in r²SCAN with a U was typically a quarter of HSE06's. So it may be several times too narrow, though the only one that we could set against measurement was too wide."]}}